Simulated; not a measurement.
{"formula": "SiI4", "space_group": "Pa-3", "property": "relaxed structure and ground state", "method": {"name": "MS2", "program": "VASP 6.6.1", "in_general": "The crystal is relaxed with density functional theory in VASP, a plane-wave PAW code, using MS2, a meta-GGA functional, with spin. DFT starts from a learned potential's guess (PET-MAD or PET-OMat) where that lies near the starting structure, and from the starting structure too where the guess goes far. A few collinear magnetic orders are tried wherever a moment survives, and the relaxation keeps the starting symmetry unless such an order lowers it. All this is at 0 K, for perfectly ordered crystals, without zero-point energy, spin–orbit coupling, a Hubbard U or long-range dispersion forces. VASP gives the energies, forces and stresses, and our own optimiser moves the atoms and the cell, with the stress corrected for the finite cutoff. In our tests, runs on one structure settled in states up to 0.17 eV per atom apart, and volumes were up to 8% too small.", "caveats": ["Spin–orbit coupling, which is left out, may narrow this gap. In our tests on 207 iodides, pooled over methods from PBE and r²SCAN to hybrids and G₀W₀, it took 0.2 eV off the gap in the median, and up to 0.5."]}, "values": {"volume_Å3_per_atom": 48.95, "density_g_per_cm3": 3.63, "formation_energy_eV_per_atom": -0.347, "band_gap_eV": 3.49, "least_direct_gap_eV": 3.49, "magnetic_order": "none"}, "structure": {"cell": {"a": 12.511}, "sites": [["Si", "8c", 0.1333, 0.1333, 0.1333], ["I", "8c", 0.2456, 0.2456, 0.2456], ["I", "24d", 0.0117, 0.2458, 0.0303]], "relaxed_in": "MS2", "starting_structure": "a measured one from the Crystallography Open Database", "before_relaxation": {"space_group": "Pa-3", "cell": {"a": 11.98}, "sites": [["Si", "8c", 0.1307, 0.1307, 0.1307], ["I", "8c", 0.2471, 0.2471, 0.2471], ["I", "24d", 0.0081, 0.248, 0.02]]}}, "measured": ["Measured at an unlisted temperature: a = 11.980 Å (Monatshefte für Chemie 131, 813, 2000; COD 1525681). The relaxed volume is 13.9% larger. In the measured cell, the relaxed fractional coordinates put every atom within 0.14 Å of its measured place."], "notes_on_the_results": {"notes": ["Relaxed SiI₄: space group Pa-3, 40 atoms in the primitive cell, 48.95 Å³ per atom, 3.63 g/cm³", "Neighbours: Si has 4 I (1 at 2.43 and 3 at 2.44 Å) [SiI₄ tetrahedron]. I1 has 1 Si at 2.43 Å. I2 has 1 Si at 2.44 Å.", "The strongest bonds, judged by their lengths, form separate SiI₄ groups, and the shortest contact between those is I–I at 4.35 Å.", "Formation energy: −0.347 eV per atom, from Si (space group Fd-3m) and solid I₂ (space group Cmce).", "Magnetism: no moments survive from a start with parallel spins.", "Band gap (MS2): 3.49 eV, direct, at Γ. Spin–orbit coupling, which is left out, may narrow this gap. In our tests on 207 iodides, pooled over methods from PBE and r²SCAN to hybrids and G₀W₀, it took 0.2 eV off the gap in the median, and up to 0.5."]}, "run_times": {"this_calculation": ["VASP, MS2 single point (40 atoms, 4 k-points, spin-polarised, light settings): 13 min on 4 vCPUs (Intel Xeon).", "The learned potential PET-OMat, finite-difference Hessian to precondition DFT's relaxation, 2 runs (40 atoms): 11 to 15 s each on 4 vCPUs (AMD EPYC).", "VASP, MS2 relaxation, 2 runs (40 atoms): 19 min (4 k-points, 6 steps) and 19 min (3×3×3 k-mesh, 3 steps) on 16 vCPUs (AMD EPYC).", "VASP, MS2 single point with band energies (40 atoms, 2×2×2 k-mesh, bands at 9 k-points): 19 min on 16 vCPUs (AMD EPYC).", "Together these used 16 vCPU-hours."]}}